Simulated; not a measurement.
{"material": "Cu(001) on MoO₂(100) (tugarinovite structure)", "family": "metal films on metallic oxides", "design": {"metal": "Cu(001)", "substrate": "MoO2(100)"}, "interface": "Cu(001) on MoO₂(100) (tugarinovite structure)", "metal_structure": "fcc", "model": "A clean film on a clean face, at 0 K. It is strained to a common cell with at least six of its atoms to a layer, and never to a smaller one or a multiple of that, even where the two lattices match, so it usually meets the face at many different sites. The work of adhesion is the work to part them, or twice the metal's surface energy if that is less. The contact angle follows from it by the Young–Dupré equation.", "method": "r²SCAN+rVV10 with PAW at 450 eV, in the DFT code. The learned potential PET-MAD searched for the face's reconstruction and the film's placing, and DFT relaxed the lowest that it found, with the ceramic's lower half held and the film's outer layers rigid. There is no dipole correction. Each material's crystal and surface energy, and an insulator's band edges, were calculated once beforehand, and aren't among this design's timed runs.", "check_against_measurements": {"summary": "No measurement of wetting was found for these crystals, so the values are unchecked. On insulating oxides and halides, the same method's changes were 0.73 J/m² off, against 0.84 for predicting none.", "properties": {}}, "known_limit": "There is no Hubbard U, and no spin unless the metal is a magnet, so the oxide's metal ions at the cut face may be poorly described.", "work_of_adhesion_J_per_m2": 1.6, "work_to_part_J_per_m2": 1.6, "work_to_part_before_sides_relax_J_per_m2": 1.89, "work_to_part_by_PET_MAD_J_per_m2": 1.14, "given_back_as_sides_relax_J_per_m2": {"film": 0.06, "ceramic": 0.23}, "contact_angle_degrees": 102, "metal_surface_energy_J_per_m2": 2.02, "ceramic_surface_energy_mean_of_both_faces_J_per_m2": 1.7, "first_layer_above_highest_ceramic_atom_angstrom": 1.71, "first_layer_to_nearest_ceramic_atom": {"Cu–O": {"least_angstrom": 1.92, "mean_angstrom": 2.4, "film_atoms": 13, "film_atoms_near_the_least": 7, "near_means_within_angstrom": 0.35}, "Cu–Mo": {"least_angstrom": 2.69, "mean_angstrom": 2.94, "film_atoms": 13, "film_atoms_near_the_least": 10, "near_means_within_angstrom": 0.35}}, "in_the_top_angstrom_of_a_cell_of_the_bare_face": "2 O and 2 Mo", "area_angstrom2": 82.1, "film_principal_strains": [0.0371, -0.0398], "angle_as_laid_between_film_shortest_in_plane_bond_and_face_shortest_repeat_degrees": 30.0, "k_mesh": [5, 2, 1], "crystals": ["MoO₂ is indexed in P21/c, with a = 5.522 Å, b = 4.864 Å, c = 5.625 Å, β = 120.2°, as DFT relaxed it. It started from the Materials Project's entry mp-559140, which PET-MAD relaxed first."], "structure_relaxed_by_PET_MAD": {"cell_angstrom": [[0.0, 5.625, 0.0], [-14.591, 0.0, 0.0], [0.0, 0.0, 26.631]], "elements": ["O", "O", "O", "O", "O", "O", "Mo", "Mo", "Mo", "Mo", "Mo", "Mo", "O", "O", "O", "O", "O", "O", "O", "O", "O", "O", "O", "O", "Mo", "Mo", "Mo", "Mo", "Mo", "Mo", "O", "O", "O", "O", "O", "O", "O", "O", "O", "O", "O", "O", "Mo", "Mo", "Mo", "Mo", "Mo", "Mo", "O", "O", "O", "O", "O", "O", "O", "O", "O", "O", "O", "O", "Mo", "Mo", "Mo", "Mo", "Mo", "Mo", "O", "O", "O", "O", "O", "O", "Cu", "Cu", "Cu", "Cu", "Cu", "Cu", "Cu", "Cu", "Cu", "Cu", "Cu", "Cu", "Cu", "Cu", "Cu", "Cu", "Cu", "Cu", "Cu", "Cu", "Cu", "Cu", "Cu", "Cu", "Cu", "Cu", "Cu", "Cu", "Cu", "Cu", "Cu", "Cu", "Cu", "Cu", "Cu", "Cu", "Cu", "Cu", "Cu", "Cu", "Cu", "Cu", "Cu", "Cu", "Cu", "Cu", "Cu", "Cu", "Cu", "Cu", "Cu", "Cu"], "positions_angstrom": [[-8.379, 2.103, 5.5], [-3.515, 2.103, 5.5], [-13.243, 2.103, 5.5], [-8.644, 4.915, 5.5], [-3.781, 4.915, 5.5], [-13.508, 4.915, 5.5], [-7.446, 3.724, 6.249], [-2.582, 3.724, 6.249], [-12.31, 3.724, 6.249], [-9.577, 0.911, 6.249], [-4.713, 0.911, 6.249], [-14.44, 0.911, 6.249], [-5.938, 2.448, 6.699], [-1.074, 2.448, 6.699], [-10.801, 2.448, 6.699], [-6.222, 5.261, 6.699], [-1.358, 5.261, 6.699], [-11.085, 5.261, 6.699], [-8.358, 3.286, 7.858], [-3.494, 3.286, 7.858], [-13.221, 3.286, 7.858], [-8.666, 0.473, 7.859], [-3.802, 0.473, 7.859], [-13.53, 0.473, 7.859], [-7.222, 4.856, 8.401], [-2.358, 4.856, 8.401], [-12.085, 4.856, 8.401], [-4.938, 2.043, 8.402], [-0.074, 2.043, 8.402], [-9.802, 2.043, 8.402], [-5.816, 3.716, 9.159], [-0.953, 3.716, 9.159], [-10.68, 3.716, 9.159], [-6.343, 0.904, 9.159], [-1.479, 0.904, 9.159], [-11.207, 0.904, 9.159], [-8.248, 4.891, 10.207], [-3.374, 4.888, 10.217], [-13.113, 4.896, 10.21], [-8.784, 2.077, 10.205], [-3.916, 2.071, 10.211], [-13.647, 2.091, 10.207], [-7.337, 0.944, 10.988], [-2.469, 0.942, 11.003], [-12.213, 0.954, 10.993], [-9.685, 3.761, 10.989], [-4.825, 3.753, 10.989], [-14.545, 3.774, 11.009], [-5.919, 5.334, 11.543], [-1.04, 5.353, 11.57], [-10.796, 5.331, 11.557], [-6.259, 2.528, 11.536], [-1.371, 2.527, 11.561], [-11.115, 2.534, 11.557], [-8.374, 0.516, 12.618], [-3.486, 0.507, 12.665], [-13.254, 0.564, 12.638], [-8.663, 3.333, 12.636], [-3.804, 3.324, 12.647], [-13.499, 3.378, 12.659], [-7.247, 2.092, 13.223], [-2.388, 2.102, 13.217], [-12.096, 2.098, 13.212], [-4.917, 4.902, 13.203], [-0.042, 4.915, 13.25], [-9.773, 4.914, 13.203], [-5.935, 0.851, 13.85], [-1.087, 0.864, 14.032], [-10.808, 0.844, 13.859], [-6.251, 3.668, 13.859], [-1.354, 3.667, 13.846], [-11.039, 3.64, 13.969], [-3.378, 8.115, 15.798], [-2.279, 5.973, 15.658], [-1.067, 9.38, 15.752], [-6.698, 9.002, 15.74], [-5.542, 6.768, 15.729], [-4.393, 10.256, 15.858], [-8.842, 7.669, 15.707], [-7.969, 11.092, 15.707], [-12.378, 8.534, 15.782], [-11.225, 6.359, 15.749], [-10.087, 9.745, 15.748], [-14.461, 7.181, 15.597], [-13.446, 10.654, 15.784], [-2.728, 9.83, 17.552], [-1.629, 7.646, 17.512], [-0.543, 5.496, 17.522], [-6.167, 10.692, 17.535], [-5.05, 8.51, 17.555], [-3.88, 6.368, 17.537], [-8.392, 9.38, 17.519], [-7.257, 7.221, 17.512], [-11.748, 10.252, 17.557], [-10.627, 8.07, 17.54], [-9.526, 5.914, 17.523], [-14.029, 8.934, 17.535], [-12.89, 6.788, 17.515], [-3.337, 8.086, 19.35], [-2.215, 5.922, 19.35], [-1.093, 9.384, 19.35], [-6.705, 8.951, 19.35], [-5.582, 6.788, 19.35], [-4.46, 10.25, 19.35], [-8.949, 7.653, 19.35], [-7.827, 11.115, 19.35], [-12.316, 8.519, 19.35], [-11.194, 6.355, 19.35], [-10.072, 9.817, 19.35], [-14.561, 7.221, 19.35], [-13.439, 10.682, 19.35], [-2.776, 9.817, 21.131], [-1.654, 7.653, 21.131], [-0.531, 5.49, 21.131], [-6.143, 10.682, 21.131], [-5.021, 8.519, 21.131], [-3.899, 6.355, 21.131], [-8.388, 9.384, 21.131], [-7.266, 7.221, 21.131], [-11.755, 10.25, 21.131], [-10.633, 8.086, 21.131], [-9.51, 5.922, 21.131], [-14.0, 8.952, 21.131], [-12.878, 6.788, 21.131]]}, "structure_relaxed_by_DFT": {"cell_angstrom": [[0.0, 5.625, 0.0], [-14.591, 0.0, 0.0], [0.0, 0.0, 26.631]], "elements": ["O", "O", "O", "O", "O", "O", "Mo", "Mo", "Mo", "Mo", "Mo", "Mo", "O", "O", "O", "O", "O", "O", "O", "O", "O", "O", "O", "O", "Mo", "Mo", "Mo", "Mo", "Mo", "Mo", "O", "O", "O", "O", "O", "O", "O", "O", "O", "O", "O", "O", "Mo", "Mo", "Mo", "Mo", "Mo", "Mo", "O", "O", "O", "O", "O", "O", "O", "O", "O", "O", "O", "O", "Mo", "Mo", "Mo", "Mo", "Mo", "Mo", "O", "O", "O", "O", "O", "O", "Cu", "Cu", "Cu", "Cu", "Cu", "Cu", "Cu", "Cu", "Cu", "Cu", "Cu", "Cu", "Cu", "Cu", "Cu", "Cu", "Cu", "Cu", "Cu", "Cu", "Cu", "Cu", "Cu", "Cu", "Cu", "Cu", "Cu", "Cu", "Cu", "Cu", "Cu", "Cu", "Cu", "Cu", "Cu", "Cu", "Cu", "Cu", "Cu", "Cu", "Cu", "Cu", "Cu", "Cu", "Cu", "Cu", "Cu", "Cu", "Cu", "Cu", "Cu", "Cu"], "positions_angstrom": [[-8.379, 2.103, 5.5], [-3.515, 2.103, 5.5], [-13.243, 2.103, 5.5], [-8.644, 4.915, 5.5], [-3.781, 4.915, 5.5], [-13.508, 4.915, 5.5], [-7.446, 3.724, 6.249], [-2.582, 3.724, 6.249], [-12.31, 3.724, 6.249], [-9.577, 0.911, 6.249], [-4.713, 0.911, 6.249], [-14.44, 0.911, 6.249], [-5.938, 2.448, 6.699], [-1.074, 2.448, 6.699], [-10.801, 2.448, 6.699], [-6.222, 5.261, 6.699], [-1.358, 5.261, 6.699], [-11.085, 5.261, 6.699], [-8.358, 3.286, 7.858], [-3.494, 3.286, 7.858], [-13.221, 3.286, 7.858], [-8.666, 0.473, 7.859], [-3.802, 0.473, 7.859], [-13.53, 0.473, 7.859], [-7.222, 4.856, 8.401], [-2.358, 4.856, 8.401], [-12.085, 4.856, 8.401], [-4.938, 2.043, 8.402], [-0.074, 2.043, 8.402], [-9.802, 2.043, 8.402], [-5.816, 3.716, 9.159], [-0.953, 3.716, 9.159], [-10.68, 3.716, 9.159], [-6.343, 0.904, 9.159], [-1.479, 0.904, 9.159], [-11.207, 0.904, 9.159], [-8.242, 4.878, 10.203], [-3.364, 4.877, 10.213], [-13.105, 4.887, 10.204], [-8.79, 2.065, 10.204], [-3.919, 2.059, 10.211], [-13.646, 2.079, 10.205], [-7.341, 0.937, 10.975], [-2.47, 0.935, 10.992], [-12.215, 0.948, 10.984], [-9.68, 3.75, 10.98], [-4.817, 3.744, 10.977], [-14.537, 3.764, 10.995], [-5.915, 5.326, 11.514], [-1.036, 5.34, 11.548], [-10.794, 5.321, 11.529], [-6.254, 2.515, 11.514], [-1.362, 2.512, 11.535], [-11.107, 2.52, 11.538], [-8.377, 0.51, 12.608], [-3.494, 0.494, 12.639], [-13.251, 0.546, 12.625], [-8.652, 3.326, 12.619], [-3.79, 3.312, 12.624], [-13.491, 3.36, 12.634], [-7.233, 2.064, 13.174], [-2.383, 2.074, 13.171], [-12.09, 2.073, 13.179], [-4.921, 4.873, 13.159], [-0.045, 4.886, 13.206], [-9.776, 4.892, 13.156], [-5.911, 0.864, 13.826], [-1.069, 0.874, 13.998], [-10.778, 0.861, 13.847], [-6.266, 3.683, 13.836], [-1.372, 3.673, 13.824], [-11.047, 3.659, 13.961], [-3.381, 8.14, 15.768], [-2.3, 5.986, 15.612], [-1.077, 9.408, 15.716], [-6.718, 9.007, 15.701], [-5.534, 6.783, 15.696], [-4.411, 10.266, 15.838], [-8.879, 7.675, 15.668], [-7.954, 11.106, 15.662], [-12.394, 8.566, 15.74], [-11.254, 6.388, 15.712], [-10.097, 9.771, 15.724], [-14.47, 7.208, 15.554], [-13.445, 10.685, 15.755], [-2.734, 9.848, 17.509], [-1.635, 7.662, 17.459], [-0.562, 5.516, 17.47], [-6.183, 10.704, 17.493], [-5.066, 8.527, 17.51], [-3.887, 6.388, 17.494], [-8.406, 9.396, 17.473], [-7.266, 7.236, 17.454], [-11.756, 10.273, 17.515], [-10.645, 8.092, 17.495], [-9.538, 5.934, 17.468], [-14.044, 8.957, 17.484], [-12.903, 6.811, 17.47], [-3.35, 8.102, 19.29], [-2.228, 5.939, 19.29], [-1.105, 9.4, 19.29], [-6.717, 8.968, 19.29], [-5.595, 6.804, 19.29], [-4.472, 10.266, 19.29], [-8.962, 7.67, 19.29], [-7.84, 11.131, 19.29], [-12.329, 8.535, 19.29], [-11.207, 6.372, 19.29], [-10.084, 9.833, 19.29], [-14.574, 7.237, 19.29], [-13.451, 10.698, 19.29], [-2.789, 9.833, 21.071], [-1.666, 7.67, 21.071], [-0.544, 5.506, 21.071], [-6.156, 10.699, 21.071], [-5.034, 8.535, 21.071], [-3.911, 6.372, 21.071], [-8.401, 9.4, 21.071], [-7.278, 7.237, 21.071], [-11.768, 10.266, 21.071], [-10.645, 8.102, 21.071], [-9.523, 5.939, 21.071], [-14.013, 8.968, 21.071], [-12.89, 6.804, 21.071]]}, "run_times": ["search of a film's placings with PET-MAD (124 atoms): 88 s on 16 vCPUs (Intel Xeon).", "r²SCAN+rVV10 relaxation of a slab, 5 runs (52 to 124 atoms): 34 to 548 s each on 16 vCPUs (AMD EPYC)."]}